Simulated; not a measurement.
{"formula": "LaSbO4", "space_group": "P2_1/c", "property": "point defect", "of": {"defect": "W on Sb's site"}, "method": {"name": "HSE06 supercell at one k-point, with the atoms held where r²SCAN left them after a search in PBEsol, and corrected for its size", "program": "VASP 6.6.1, with our DFT code for the band gap and the permittivities, and pydefect 0.10.1 for the correction", "known_error": "Twenty donors' levels were 0.13 eV from measured ones on average, but the eight deeper than 0.1 eV were 0.3 off and the worst 1.2."}, "notes": ["Charges from +1 to −1 were calculated, in a supercell of 96 atoms whose images lie 10.8 Å apart. There, at one mean-value k-point, away from Γ, VASP relaxed eleven defect structures with PBEsol, and then, with r²SCAN, the best at each charge that the defect held. A relaxation stops, often at its first step in the second functional, once it is predicted to gain under 4 meV more in the first or 8 meV in the second, and that gain is counted. One that runs out of steps may have up to 50 meV left. The size correction (after Kumagai and Oba) uses a static permittivity of 12.4 to 18.3 by axis.", "Where W has a partly filled d or f shell, its levels are less sure, since its structures and spins come from semilocal functionals, and a hybrid too can misplace such a shell.", "Only the nearest neighbours are listed, so longer bonds may be left out.", "The remaining notes are on the crystal's structure and ground state.", "The gap in r²SCAN is typically 20 to 30% too narrow, by our tests."], "caution": "Some of these results are doubtful; see the notes after them.", "structure": {"cell": {"a": 5.421, "b": 5.095, "c": 13.672, "beta": 109.52}, "sites": [["La", "4e", 0.1553, 0.1994, 0.1638], ["Sb", "4e", 0.4189, 0.2485, 0.4306], ["O", "4e", 0.0877, 0.1244, 0.333], ["O", "4e", 0.2563, 0.5638, 0.4722], ["O", "4e", 0.3632, 0.0714, 0.5552], ["O", "4e", 0.4948, 0.1045, 0.8136]], "relaxed_in": "r²SCAN", "starting_structure": "a calculated one from the Materials Project"}, "values": {"host_band_gap_eV": 4.96, "stable_charges": [1, 0, -1], "transition_levels": [{"charges": "+1/0", "above_valence_band_eV": 3.73, "below_conduction_band_eV": 1.23}, {"charges": "0/-1", "above_valence_band_eV": 4.27, "below_conduction_band_eV": 0.69}]}, "ground_state": {"method": "r²SCAN", "program": "our DFT code", "energy_above_hull_meV_per_atom": 0, "magnetic_order": "none"}, "notes_on_the_results": {"notes": ["VASP then ran HSE06 on three of the defect's structures and on the perfect cell, with the atoms held. Those are the states that were stable in r²SCAN or might become so, with any other spin that lay lowest in PBEsol but that neither of the two could hold, and the hybrid hasn't tested any other charge. The valence-band top is the perfect cell's highest level, moved by r²SCAN's step from its k-point to the true top, and the gap of 5.0 eV is HSE06's by our DFT code. These values leave out spin–orbit coupling, which hardly changes the ground state's gap.", "As the Fermi level rises through the gap, the defect's charge goes from +1 to 0, then −1. (+1/0) lies 3.73 eV above the valence-band top and 1.23 eV below the conduction-band bottom. (0/−1) lies 4.27 eV above the valence-band top and 0.69 eV below the conduction-band bottom.", "Counting from the valence-band top, the study from r²SCAN's energies, in the same gap, has (+1/0) at 3.89 eV; (0/−1) at 4.03 eV.", "At a charge of +1, it has 6 O at 1.82 to 2.10 Å, where Sb had 6 O at 1.93 to 2.05 Å. At a charge of 0, with one unpaired electron and 80% of the atoms' spin on one W, it has 6 O at 1.84 to 2.09 Å, where Sb had 6 O at 1.93 to 2.05 Å. At a charge of −1, it has 6 O at 1.85 to 2.15 Å, where Sb had 6 O at 1.93 to 2.05 Å.", "HSE06 often makes so wide a gap too narrow, by a few tenths of an eV or, in the widest, by over 2 eV, so levels may lie further from one edge or both than is given, and one just inside the true gap may be missed.", "The remaining notes are on the crystal's structure and ground state.", "Only estimates put some other structures of this formula higher, so one may still be lower. They rest partly on a stored DFT result in ABINIT's r²SCAN, shifted by a fit to the scale of our DFT code's r²SCAN, and partly on a structure that a learned potential relaxed, and DFT didn't."]}, "run_times": {"this_property": ["Our DFT code, r²SCAN single point (24 atoms, 32 k-points): 17 s on 4 vCPUs (AMD EPYC).", "Our DFT code, HSE06 single point (24 atoms, 18 k-points): 1.7 min on 16 vCPUs (AMD EPYC).", "Our DFT code, r²SCAN single point with band energies (24 atoms, 60 k-points, bands at 4 k-points): 11 s on 16 vCPUs (AMD EPYC).", "Our DFT code, r²SCAN DFPT Γ-point phonons, permittivity and Born charges with their ground state (24 atoms, 32 k-points, further k-points of its own for the field's response): 80 s on 16 vCPUs (AMD EPYC).", "pydefect, finite-size charge corrections, 12 runs: 2 to 3 s each on 4 vCPUs (AMD EPYC), summing to 28 s.", "Its runs, timed or not, include those on the perfect crystal, and the semilocal search for the defect's structures."]}}